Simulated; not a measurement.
{"formula": "Ca3Rh2Ga3", "space_group": "Pnma", "property": "orbital make-up of the electronic states", "method": {"name": "r²SCAN, with Löwdin's projections of the states", "program": "our DFT code", "known_error": "In our tests on 61 crystals, our DFT code and VASP agreed within 0.05 eV on a centre and 1 point on a share nine times in ten, but another choice of orbitals often changes a share by 10 to 60% of itself, and typically moves a centre by 0.1 eV, or by 0.3 for an early metal's d and 0.7 for a metal's p."}, "notes": ["Our DFT code projects the states on free atoms' orbitals, made orthogonal by Löwdin's method, and our own script averages over energy, so counts and shares are approximate.", "A shell's centre is the mean energy of the middle 80% of its filled states, over all its element's atoms, and its marks are the means around their 10% and 90% points. Its count includes its share of the bonds, so a formally empty shell has one too.", "Energies are from the Fermi level, and states are counted down to −12 eV, or −17 for Ga 4s and Ga 4p. A shell may have gaps between its marks, so its centre is a mean and needn't be a level. Weight in a distant band can pull a mark far out, and the centre too.", "Densities of states are of both spins, and are converged to about 5%, except beside narrow peaks and in dips. Those at the Fermi level are averaged over about 0.1 eV, so beside a steep edge they take in its tail.", "The rest of the states lies in shells that aren't named, such as most elements' outer s, or in no orbital, as between the atoms. Most metals' empty p shells aren't projected on, so their neighbours' counts and shares take in part of that weight.", "The empty d shell of Ca is projected on for the shares, and not for the counts.", "The d shell of Ca is wide enough to take in part of the neighbours' states, so its weight at the Fermi level can be too high."], "values": {"filled_shells": {"Rh 4d": {"electrons_per_atom": 8.6, "centre_eV": -2.48, "lower_mark_eV": -3.8, "upper_mark_eV": -1.3}, "Ga 4s": {"electrons_per_atom": 1.4, "centre_eV": -6.42, "lower_mark_eV": -7.8, "upper_mark_eV": -2.7}, "Ga 4p": {"electrons_per_atom": 2.5, "centre_eV": -2.27, "lower_mark_eV": -4.3, "upper_mark_eV": -0.4}}, "states_at_the_fermi_level_per_eV_per_atom": 0.49, "mean_states_per_eV_per_atom_in_ranges_from_the_fermi_level": {"−1.5 to 0 eV": 0.51, "−0.3 to 0 eV": 0.44, "0 to 0.3 eV": 0.56, "0 to 1.5 eV": 0.59}, "shares_at_the_fermi_level_percent": {"Ga 4p": 43, "Ca 3d": 25, "Rh 4d": 22, "Ga 4s": 2, "the rest": 8}, "states_at_the_fermi_level_per_eV_per_atom_of_its_element": {"Ca 3d": 0.33, "Rh 4d": 0.43, "Ga 4s": 0.03, "Ga 4p": 0.57}}, "structure": {"cell": {"a": 8.059, "b": 14.789, "c": 5.835}, "sites": [["Ca", "4c", 0.1994, 0.25, 0.1187], ["Ca", "8d", 0.0475, 0.1085, 0.6162], ["Rh", "8d", 0.1082, 0.5956, 0.8987], ["Ga", "4c", 0.3555, 0.25, 0.5773], ["Ga", "8d", 0.1801, 0.0404, 0.1283]], "relaxed_in": "r²SCAN", "starting_structure": "a calculated one from the Materials Project"}, "ground_state": {"method": "r²SCAN", "program": "our DFT code", "energy_above_hull_meV_per_atom": 11, "magnetic_order": "none"}, "notes_on_the_results": {"notes": ["Within 1.5 eV of the Fermi level the density of states, per eV and atom and averaged over about 0.1 eV, is highest (0.73) at +0.85 eV. Within 1.5 eV of the Fermi level it is lowest (0.34) at −0.30 eV."]}, "run_times": {"this_property": ["Our DFT code, r²SCAN single point with density of states, 2 runs (32 atoms, 90 k-points, 440-point k-mesh for the density of states): 2.5 to 2.9 min each on 16 vCPUs (AMD EPYC).", "Of these, the runs added for the analysis of the shells (methods run: r²SCAN) used 39 vCPU-minutes.", "Of these, the runs added for the analysis of the Fermi level (methods run: r²SCAN) used 47 vCPU-minutes.", "A calculation may also rest on runs that weren't added for it."]}}